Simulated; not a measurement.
{"formula": "Y5Co2Au2", "space_group": "P-1", "property": "a calculation that gave no result", "of": {"calculation": "a Mössbauer calculation", "settings": {"element": "Au"}}, "method": {"name": "a Mössbauer calculation, for the crystal as relaxed in r²SCAN", "program": "dft"}, "notes": ["The remaining notes are on the crystal's structure and ground state.", "r²SCAN puts the magnetic metals Cr, Fe and Co too low in energy beside many of their compounds, so one that has been made can seem unstable, most of all where that element is among its competing phases.", "r²SCAN can give a metal moments that are too large, or that the real one lacks, and can choose the wrong order."], "caution": "The crystal's structure or ground state is in some doubt; see the notes after the results.", "structure": {"cell": {"a": 7.215, "b": 7.311, "c": 8.527, "alpha": 89.75, "beta": 67.98, "gamma": 89.09}, "sites": [["Y", "1a", 0, 0, 0], ["Y", "1e", 0.5, 0.5, 0], ["Y", "2i", 0.0547, 0.6782, 0.2803], ["Y", "2i", 0.2141, 0.1818, 0.253], ["Y", "2i", 0.2862, 0.677, 0.7483], ["Y", "2i", 0.4421, 0.1754, 0.7204], ["Co", "2i", 0.1068, 0.3927, 0.9978], ["Co", "2i", 0.3959, 0.8936, 0.9962], ["Au", "2i", 0.1793, 0.9815, 0.5702], ["Au", "2i", 0.3177, 0.4874, 0.4286]], "relaxed_in": "r²SCAN", "starting_structure": "a calculated one from the Alexandria database"}, "ground_state": {"method": "r²SCAN", "program": "dft", "energy_above_hull_meV_per_atom": 94, "magnetic_order": "antiferromagnetic"}, "notes_on_the_results": {"notes": ["The electrons settled in another state when they were calculated again.", "The remaining notes are on the crystal's structure and ground state.", "The crystal's relaxation began in space group Cmce with 18 atoms in the primitive cell, and didn't keep that symmetry.", "Against the structure on which the magnetic orders were first compared, the lowest one's relaxation strains the crystal by up to 3.1% and shifts atoms by up to 0.29 Å."]}, "run_times": {"this_calculation": ["r²SCAN single point with electric field gradients, 3 runs (36 atoms, 144 k-points, spin-polarised, 800 eV cutoff): 36 to 59 min each on 32 vCPUs (Intel Xeon), summing to 2.2 h."]}}